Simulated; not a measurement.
{"material": "amorphous Hf₀.₆La₀.₄O₁.₈ on Si", "family": "amorphous insulators on silicon, germanium and other cubic channels", "design": {"channel": "Si", "host": "Hf", "guest": "La", "share": 0.4, "nitrogen": 0}, "what": "one cell of amorphous Hf₀.₆La₀.₄O₁.₈", "formula": "Hf21La14O63", "method": "Quenched from the melt with the learned potential PET-MAD, which also gave the vibrations, and relaxed with its cell in r²SCAN (our DFT code). The gap with vibrations is from one snapshot, so its difference from the gap at rest is noisy. A gap is at Γ. It passes over one filled level for every 20 anions, and up to as many empty ones that are spread over fewer than ten atoms. The optical permittivity is from r²SCAN in VASP.", "check_against_measurements": {"summary": "This method failed its check, against internal photoemission from one group on 12 channels and photoemission from seven groups on silicon. Between channels, a change in the insulator's conduction edge over the channel's valence edge was 0.68 eV off (root mean square), where 0.5 was allowed and predicting no change gives 0.70. A change of insulator was 0.69 eV off for electrons, against 0.64, and 0.87 for holes, against 0.92. Without silica, both were about twice as far off as predicting no change. Against internal photoemission, the conduction edges of insulators other than silica lay 0.5 eV too low on silicon, on average, and 0.5 eV too high on germanium. Barriers for holes were 0.7 eV too high on average, and Al₂O₃'s and HfO₂'s on silicon 0.9 to 2.3 eV too high. Nine of the alloy channels weren't compared, SiGe among them. The channel's gap, which the barrier for electrons subtracts, is unchecked, as are the density, the permittivity and the bonds.", "properties": {}}, "caveats": ["By our own rule, a cell is partly crystallised if its cations' strongest Bragg peak is over half a perfect crystal's. Glassy ones have 0.15 to 0.4 of it, and some lie between.", "The hybrid's gaps of these glasses can miss those of real films by about 2 eV either way. Silica's is 9.9 eV against a measured 8.9 (Afanas'ev and Stesmans, 2000)."], "quench_ps": 14.1, "partly_crystallised": false, "density_g_cm3": 7.894, "optical_permittivity_zz": 4.172, "gap_ev": {"r2scan": 4.372, "hse06": 5.464, "dielectric_dependent_pbe0": 6.117, "dielectric_dependent_pbe0_with_vibrations": 5.857}, "cations": {"Hf": {"anions_around": 6.095, "median_bond_angstrom": 2.089}, "La": {"anions_around": 7.286, "median_bond_angstrom": 2.509}}, "largest_force_left_ev_angstrom": 0.04, "structure_from_learned_potential": {"lattice_angstrom": [[11.191, 0.0, 0.0], [0.0, 11.191, 0.0], [0.0, 0.0, 11.191]], "sites_fractional": [["O", 0.843, 0.6889, 0.4163], ["La", 0.431, 0.3799, 0.566], ["O", 0.1129, 0.4811, 0.3455], ["O", 0.8493, 0.3603, 0.0715], ["Hf", 0.2261, 0.3676, 0.2484], ["La", 0.1275, 0.2351, 0.6043], ["O", 0.4012, 0.3783, 0.3462], ["La", 0.0186, 0.5317, 0.0832], ["O", 0.3095, 0.5628, 0.5165], ["O", 0.1884, 0.0336, 0.5205], ["Hf", 0.257, 0.0955, 0.185], ["O", 0.3332, 0.6244, 0.2876], ["O", 0.7651, 0.1005, 0.3586], ["O", 0.3334, 0.2091, 0.5707], ["O", 0.2494, 0.8024, 0.4408], ["Hf", 0.1748, 0.5562, 0.632], ["Hf", 0.5891, 0.055, 0.3166], ["Hf", 0.3676, 0.0613, 0.487], ["O", 0.7239, 0.1193, 0.6709], ["Hf", 0.8944, 0.7599, 0.5722], ["O", 0.8162, 0.6326, 0.1151], ["O", 0.3971, 0.0557, 0.3069], ["La", 0.9929, 0.0555, 0.3629], ["Hf", 0.7944, 0.7282, 0.9594], ["O", 0.3272, 0.2585, 0.1355], ["O", 0.0694, 0.6574, 0.5199], ["O", 0.8149, 0.8872, 0.8738], ["O", 0.0971, 0.1463, 0.7876], ["O", 0.8383, 0.5482, 0.8997], ["La", 0.5962, 0.9466, 0.7017], ["O", 0.4922, 0.8465, 0.8662], ["O", 0.8601, 0.1635, 0.8974], ["Hf", 0.7001, 0.2406, 0.8078], ["O", 0.524, 0.6844, 0.6656], ["O", 0.4246, 0.9242, 0.5808], ["O", 0.5716, 0.3345, 0.716], ["O", 0.8147, 0.3567, 0.7228], ["O", 0.6125, 0.0985, 0.8916], ["O", 0.3519, 0.0174, 0.038], ["La", 0.449, 0.7296, 0.4545], ["Hf", 0.7128, 0.4839, 0.057], ["Hf", 0.0469, 0.8498, 0.1214], ["Hf", 0.1796, 0.652, 0.3588], ["O", 0.2514, 0.3993, 0.6891], ["O", 0.0378, 0.3795, 0.9035], ["O", 0.2331, 0.4832, 0.0951], ["La", 0.7773, 0.0187, 0.0347], ["O", 0.9295, 0.1408, 0.5575], ["Hf", 0.751, 0.2017, 0.5094], ["La", 0.9043, 0.4925, 0.4503], ["O", 0.7709, 0.872, 0.6246], ["O", 0.0013, 0.8921, 0.4935], ["O", 0.0321, 0.4317, 0.6126], ["O", 0.1796, 0.2003, 0.3171], ["O", 0.2477, 0.7201, 0.6913], ["O", 0.5826, 0.5963, 0.3653], ["O", 0.136, 0.9664, 0.2253], ["La", 0.9179, 0.0206, 0.7341], ["Hf", 0.5, 0.9053, 0.0389], ["O", 0.2172, 0.9286, 0.7612], ["O", 0.0933, 0.5873, 0.7999], ["O", 0.5584, 0.1225, 0.4825], ["Hf", 0.2228, 0.0608, 0.888], ["O", 0.6789, 0.8326, 0.0586], ["O", 0.1035, 0.9232, 0.9623], ["O", 0.1412, 0.1418, 0.0349], ["O", 0.9904, 0.7294, 0.9795], ["Hf", 0.3974, 0.7083, 0.7943], ["La", 0.5019, 0.2231, 0.0339], ["O", 0.5838, 0.0405, 0.1311], ["O", 0.0896, 0.7006, 0.2101], ["O", 0.3397, 0.2005, 0.8755], ["O", 0.2763, 0.7276, 0.9377], ["O", 0.5988, 0.8876, 0.363], ["La", 0.3966, 0.6138, 0.0928], ["O", 0.6591, 0.355, 0.4661], ["Hf", 0.807, 0.2769, 0.2358], ["O", 0.0175, 0.8196, 0.7069], ["La", 0.7172, 0.7459, 0.2665], ["O", 0.8911, 0.893, 0.1813], ["O", 0.7554, 0.4542, 0.2517], ["O", 0.4572, 0.795, 0.1578], ["O", 0.4156, 0.5423, 0.8508], ["O", 0.8864, 0.2921, 0.3937], ["Hf", 0.9417, 0.4752, 0.7714], ["Hf", 0.992, 0.24, 0.0154], ["La", 0.6427, 0.5276, 0.7596], ["Hf", 0.5742, 0.4257, 0.3123], ["O", 0.8507, 0.5986, 0.6555], ["Hf", 0.1621, 0.8662, 0.5838], ["O", 0.5475, 0.4642, 0.1326], ["O", 0.6387, 0.6232, 0.9472], ["O", 0.6478, 0.3587, 0.9383], ["O", 0.6285, 0.2483, 0.2292], ["Hf", 0.1252, 0.774, 0.851], ["O", 0.9036, 0.1462, 0.1535], ["La", 0.2599, 0.3857, 0.8949], ["O", 0.0642, 0.3389, 0.1528]]}, "structure_after_r2scan": {"lattice_angstrom": [[11.076, 0.135, -0.452], [0.135, 11.397, 0.245], [-0.452, 0.245, 11.192]], "sites_fractional": [["O", 0.8299, 0.6869, 0.4119], ["La", 0.4156, 0.3849, 0.562], ["O", 0.1384, 0.4736, 0.3343], ["O", 0.851, 0.3723, 0.0794], ["Hf", 0.2366, 0.3527, 0.247], ["La", 0.1083, 0.2407, 0.5896], ["O", 0.4095, 0.3807, 0.3376], ["La", 0.0149, 0.5275, 0.1064], ["O", 0.3012, 0.5661, 0.5267], ["O", 0.1744, 0.032, 0.509], ["Hf", 0.2637, 0.0895, 0.1722], ["O", 0.3438, 0.6441, 0.3074], ["O", 0.7637, 0.1026, 0.3404], ["O", 0.3241, 0.2122, 0.555], ["O", 0.2435, 0.7968, 0.4521], ["Hf", 0.1712, 0.5583, 0.6437], ["Hf", 0.5928, 0.0244, 0.3231], ["Hf", 0.343, 0.0716, 0.4665], ["O", 0.7283, 0.1294, 0.6782], ["Hf", 0.8841, 0.7654, 0.5615], ["O", 0.8142, 0.6301, 0.1102], ["O", 0.4064, 0.0383, 0.3004], ["La", 0.9942, 0.0385, 0.3483], ["Hf", 0.79, 0.732, 0.9547], ["O", 0.3313, 0.2532, 0.1262], ["O", 0.0624, 0.6436, 0.5148], ["O", 0.7982, 0.8926, 0.8678], ["O", 0.0914, 0.1531, 0.7722], ["O", 0.8351, 0.5546, 0.8994], ["La", 0.5973, 0.9584, 0.6984], ["O", 0.4929, 0.8574, 0.8627], ["O", 0.8603, 0.1676, 0.9041], ["Hf", 0.7008, 0.2487, 0.8054], ["O", 0.5127, 0.6866, 0.6745], ["O", 0.4176, 0.9388, 0.569], ["O", 0.5715, 0.349, 0.7041], ["O", 0.8133, 0.3709, 0.7367], ["O", 0.6135, 0.1101, 0.8882], ["O", 0.3519, 0.0123, 0.0352], ["La", 0.4528, 0.7377, 0.4645], ["Hf", 0.7047, 0.4885, 0.0485], ["Hf", 0.0579, 0.8478, 0.1146], ["Hf", 0.1843, 0.6415, 0.3733], ["O", 0.2505, 0.3981, 0.6902], ["O", 0.0358, 0.3832, 0.9173], ["O", 0.2299, 0.4736, 0.0987], ["La", 0.7786, 0.0195, 0.0374], ["O", 0.9274, 0.1132, 0.5583], ["Hf", 0.755, 0.1794, 0.5028], ["La", 0.8624, 0.4879, 0.4688], ["O", 0.7674, 0.8809, 0.6133], ["O", 0.9983, 0.8783, 0.4775], ["O", 0.0234, 0.4353, 0.6279], ["O", 0.2142, 0.18, 0.3196], ["O", 0.248, 0.7207, 0.7039], ["O", 0.5914, 0.5729, 0.4072], ["O", 0.1492, 0.9628, 0.2159], ["La", 0.9221, 0.0155, 0.7454], ["Hf", 0.5033, 0.9004, 0.0363], ["O", 0.2074, 0.9336, 0.7579], ["O", 0.0997, 0.5876, 0.8091], ["O", 0.5793, 0.1033, 0.4793], ["Hf", 0.2181, 0.0626, 0.8803], ["O", 0.6841, 0.8332, 0.0575], ["O", 0.0896, 0.9268, 0.9473], ["O", 0.1373, 0.1414, 0.0234], ["O", 0.9921, 0.7284, 0.977], ["Hf", 0.4062, 0.7062, 0.8118], ["La", 0.5042, 0.2137, 0.0252], ["O", 0.5889, 0.0344, 0.1341], ["O", 0.1066, 0.6973, 0.2066], ["O", 0.3344, 0.1962, 0.8721], ["O", 0.2864, 0.7518, 0.9474], ["O", 0.6114, 0.8626, 0.3713], ["La", 0.3677, 0.6221, 0.1099], ["O", 0.6791, 0.3395, 0.4594], ["Hf", 0.815, 0.2837, 0.2417], ["O", 0.0153, 0.8154, 0.6989], ["La", 0.6878, 0.71, 0.2529], ["O", 0.9108, 0.8992, 0.175], ["O", 0.7713, 0.4607, 0.2677], ["O", 0.4797, 0.7855, 0.158], ["O", 0.3927, 0.5455, 0.8798], ["O", 0.9071, 0.2839, 0.4039], ["Hf", 0.9436, 0.4845, 0.7817], ["Hf", 0.987, 0.244, 0.023], ["La", 0.6514, 0.5344, 0.7454], ["Hf", 0.5814, 0.4265, 0.3142], ["O", 0.8417, 0.6083, 0.6555], ["Hf", 0.161, 0.8671, 0.5832], ["O", 0.5646, 0.5255, 0.1503], ["O", 0.6324, 0.6349, 0.9249], ["O", 0.6401, 0.3649, 0.9357], ["O", 0.6336, 0.2845, 0.201], ["Hf", 0.1249, 0.7739, 0.8519], ["O", 0.9018, 0.152, 0.1573], ["La", 0.2537, 0.3827, 0.902], ["O", 0.0676, 0.3246, 0.1655]]}, "run_times": ["r²SCAN and HSE06 on the channel's crystal in our DFT code (8 atoms): 26 s on 16 vCPUs (Intel Xeon).", "melt, quench and vibrations of the glass with PET-MAD, 6 runs (98 atoms): 1,473 to 1,861 s each on 4 vCPUs (AMD EPYC).", "r²SCAN relaxation of the glass in our DFT code, 6 runs (98 atoms): 194 to 507 s each on 16 vCPUs (AMD EPYC, Intel Xeon).", "levels of the glass in our DFT code, once with HSE06 and twice with dielectric-dependent PBE0, 6 runs (98 atoms): 481 to 1,260 s each on 16 vCPUs (AMD EPYC, Intel Xeon).", "melt and quench of the insulator on the channel with PET-MAD, 10 runs (216 atoms): 485 to 1,063 s each on 16 vCPUs (AMD EPYC, Intel Xeon).", "r²SCAN relaxation of the stack in our DFT code, 10 runs (216 atoms): 216 to 613 s each on 16 vCPUs (Intel Xeon)."]}